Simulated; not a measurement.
{"formula": "AgZn2AlSe4", "space_group": "I-42m", "property": "point defect", "of": {"defect": "Zn on Ag's site"}, "method": {"name": "r²SCAN supercell at one k-point, searched from several starting structures in PBEsol, corrected for its size, and set against HSE06's band edges", "program": "VASP 6.6.1, with our DFT code for the band edges and the permittivity, and pydefect 0.10.1 for the correction"}, "notes": ["Charges from +1 to −1 were calculated, in a supercell of 48 atoms whose images lie 10.8 Å apart. There, at one mean-value k-point, away from Γ, VASP relaxed eleven defect structures with PBEsol, and then, with r²SCAN, the best at each charge that the defect held. A relaxation stops, often at its first step in the second functional, once it is predicted to gain under 4 meV more in the first or 8 meV in the second, and that gain is counted. One that runs out of steps may have up to 50 meV left. The size correction (after Kumagai and Oba) uses a static permittivity of 9.0 to 9.3 by axis.", "Only the nearest neighbours are listed, so longer bonds may be left out.", "The remaining notes are on the crystal's structure and ground state.", "r²SCAN puts Cu's and Ag's filled d levels too high, so such a compound's gap is typically 0.6 to 1.1 eV too narrow, and can close."], "caution": "Some of these results are doubtful; see the notes after them.", "values": {"host_band_gap_eV": 2.21, "stable_charges": [1, 0], "transition_levels": [{"charges": "+1/0", "above_valence_band_eV": 2.19, "below_conduction_band_eV": 0.02, "kind": "shallow donor"}], "formation_energy_with_fermi_level_at_valence_band_top_eV": {"+1": -0.91, "0": 1.27}, "formation_energy_with_fermi_level_in_mid_gap_eV": 0.19, "growth_for_these_energies": {"favours_the_defect": "most", "chemical_potentials_from_elements_at_0_K_eV": {"Zn": -1.02, "Ag": 0.0}, "in_equilibrium_with": ["the phases into which the crystal would decompose, in its place", "elemental Ag", "solid AgAlSe₂ from the Materials Project", "solid ZnAl₂Se₄ from the Materials Project"]}, "opposite_growth": {"chemical_potentials_from_elements_at_0_K_eV": {"Zn": -1.67, "Ag": -0.2}, "in_equilibrium_with": ["the phases into which the crystal would decompose, in its place", "solid ZnSe from the Materials Project", "solid AgAlSe₂ from the Materials Project", "solid AgSe₂ (structure by analogy)", "solid Ag₉AlSe₆ from the Materials Project"], "adds_to_formation_energy_eV": 0.46}}, "structure": {"cell": {"a": 5.813, "c": 11.202}, "sites": [["Ag", "2a", 0, 0, 0], ["Zn", "4d", 0, 0.5, 0.25], ["Al", "2b", 0, 0, 0.5], ["Se", "8i", 0.2328, 0.2328, 0.3714]], "relaxed_in": "r²SCAN", "starting_structure": "a calculated one, made by putting other elements into a structure from the Materials Project or the Crystallography Open Database and relaxing it with the learned potential PET-OMat"}, "ground_state": {"method": "r²SCAN", "program": "our DFT code", "energy_above_hull_meV_per_atom": 10, "magnetic_order": "none"}, "notes_on_the_results": {"notes": ["Aligned by the mean electrostatic potential, HSE06's valence-band top lies 0.39 eV below r²SCAN's, and its conduction-band bottom 0.17 eV above r²SCAN's, whose gap is 1.65 eV with the supercell's settings. Unless it is said below, a deep level stays put while those edges move, so its depth changes by that edge's shift.", "The level (+1/0) is shallow: no deeper state of its electron was found by a search that began in PBEsol, and a hydrogen-like model with a calculated band mass of 0.15 free-electron masses binds it by roughly 0.025 eV.", "At a charge of +1, it has 4 Se at 2.49 Å, where Ag had 4 Se at 2.63 Å.", "These energies put the crystal 10 meV per atom above its competing phases of other formulas, which is within the functional's error, so it is taken as level with them, which narrows the chemical potentials' range or fixes them.", "At a charge of −1 the extra electrons spread widely from each of the search's usual starting structures that settled in PBEsol, whose conduction band lies too low. So four distorted starting structures were relaxed again at a k-point where that band lies 0.72 eV higher. The lowest structure that kept those electrons localised was relaxed in r²SCAN at the usual k-point, and kept them there too.", "With the Fermi level at the valence-band top, the formation energy is 4.43 eV at a charge of −1. By these runs that charge is never stable, and in a larger cell the defect may not keep it.", "With the Fermi level less than 0.91 eV above the valence-band top its energy is below zero, so it would form until it had pushed the Fermi level back."], "on_the_method": {"known_error": "This sort of defect wasn't checked systematically, but donors' levels deeper than 0.1 eV were 0.4 eV from measured ones on average, and anion vacancies' 0.6 eV; formation energies were 0.5 eV off for Schottky and Frenkel pairs, nearly all in halides, and a like calculation of neutral oxygen vacancies was 0.8 eV off."}}, "run_times": {"this_property": ["Our DFT code, r²SCAN single point (8 atoms, 75 k-points): 8 s on 4 vCPUs (Intel Xeon Platinum 8488C).", "Our DFT code, HSE06 single point with band energies (8 atoms, 75 k-points, bands at 3 k-points): 44 s on 16 vCPUs (Intel Xeon).", "Our DFT code, r²SCAN single point with band energies (8 atoms, 5×5×5 k-mesh, bands at 4 k-points): 10 s on 4 vCPUs (Intel Xeon).", "Our DFT code, r²SCAN DFPT Γ-point phonons, permittivity and Born charges with their ground state (8 atoms, 75 k-points, 7×7×7 k-mesh for the density and further k-points of its own for the field's response): 45 s on 16 vCPUs (AMD EPYC).", "pydefect, finite-size charge corrections, 11 runs: 2 s each on 4 vCPUs (AMD EPYC), summing to 22 s.", "Its runs, timed or not, include those on the perfect crystal, and any on an element, but not those behind its hull of competing phases."]}}